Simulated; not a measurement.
{"material": "A free film of rutile (P4₂/mnm) TiO2 with (110) faces, 6 layers of cations thick, in a 2×1 cell, at its crystal's own lattice, bare, doped with 1 × (2 Gd for Ti and 1 O vacancy) in the cell", "series": ["A free film of rutile (P4₂/mnm) TiO2 with (110) faces, 6 layers of cations thick, in a 2×1 cell, at its crystal's own lattice, bare, doped with 1 × (a dopant's neutral group) in the cell. What changes is the dopant.", "A free film of TiO2, 6 layers of cations thick, with 4 in each, at its crystal's own lattice, doped with 1 × (2 Gd for Ti and 1 O vacancy) in the cell. What changes is the phase and its face."], "method": "Plane-wave PAW DFT in VASP 6.6.1, with static nuclei and a 600 eV cutoff, on a neutral periodic film of Ti22Gd2O47 with 14 Å of vacuum and a dipole correction. It was cut from the crystal's r²SCAN+rVV10 structure (indexed on a cell of 4.584, 4.584 and 2.951 Å at 90.0°, 90.0° and 90.0°), with a face of 5.901 × 6.483 Å at 90.0°. The 4f shell of Gd is held in the core. Energies are on a 2×1 k-mesh that is shifted off Γ. Levels are on a 2×2 one with Γ, which can miss a band's edge, and so are HSE06's energies, as differences from r²SCAN+rVV10's. One-shot HSE06 is HSE06's energy and levels on r²SCAN+rVV10's orbitals, without self-consistency. There is no vibrational energy, substrate or electrode. The cell has 24 cation sites, 4 in each layer, so the dopants aren't dilute. At each depth the learned potential PET-MAD, with an electrostatic term of ours, searched their sites and surroundings, from the undoped film's r²SCAN+rVV10 structure. The dopants stay in the named layers of cations, or for an anion beside them, and anything that only balances their charge may lie about a layer further. The middle is only 2 layers under a face's, so it isn't the bulk. It is both central layers, which dopants may share, so the sign of the vacuum's step there can depend on which the search took. r²SCAN+rVV10 relaxed the lowest few, with every atom free and steps from PET-MAD, and the other functionals' values are single points on the lowest that keeps the phase, or failing that the lowest. For the solution energy the undoped film takes up 2 cations of bixbyite Gd2O3 and gives off 2 cations of rutile TiO2. By our own mark, a doped film keeps its phase if the bonds of the half of its cations that lie furthest from the dopants are, as vectors, within 0.16 Å of the undoped film's on average.", "known_errors": ["r²SCAN+rVV10's segregation energies, against 4 estimated from annealed surfaces (Y in ZrO2 and Al2O3, Ca in MgO and Mg in Al2O3): 143% off on average (our mark is 50%), and 3 are too large in size; 4 of 4 have the right sign. This missed our marks. Their trends across dopants, and the solution energies, are unchecked.", "The crystals' ionisation energies in HSE06, one-shot or self-consistent, against 9 from photoemission on oxides and GaN: 7% off on average (our mark is 10%), and 3 are too large in size; the changes between them are 71% off (mark 50%), and 24 of 27 go the right way. This missed our marks.", "A search with twice the effort, from another seed, found a lower form, by over 0.05 eV a cell, in 3 of 35 of the dopants' depths that keep their phase. The largest gain was 1.05 eV a cell, or 70% of their mean solution energy.", "In PBEsol, Quantum ESPRESSO's energies for each area differ from VASP's by 1.1% on average, in 82 of our bare films.", "On average over the 83 of our bare TiO2 films that had both, one-shot HSE06 differs from self-consistent HSE06 by 1.2% in the energy for each area, -0.04 eV (-0.4%) in the ionisation energy and +0.40 eV (+10.1%) in the gap.", "All these functionals put the anatase, brookite and α-PbO₂-type crystals under rutile, but calorimetry has the first two 27 and 7 meV per cation over it (Ranade et al., 2002), so comparisons of TiO2's phases are biased against rutile.", "A dopant's own empty level may be further off. One-shot gaps are wider than self-consistent ones by 10% in TiO2, 32% in CeO2, and within 5% of them in our other compounds that had both.", "A doped film often has several nearly tied forms, and which is lowest can change the vacuum's step by 1 eV, or as much as its whole size."], "doubts": ["Some of these results are doubtful; see the notes after them."], "thickness_at_the_crystal's_density_nm": 1.94, "segregation_energy_eV_per_Gd": {"about": "The film's energy with the dopants there, over that with them in its middle.", "in the top layer": {"r²SCAN+rVV10": -0.492, "r²SCAN": -0.395, "PBEsol": -0.307, "LDA": -0.471, "one-shot HSE06": -0.363, "methods_agree_on_the_sign": "yes"}, "in the second layer": {"r²SCAN+rVV10": -0.235, "r²SCAN": -0.251, "PBEsol": -0.234, "LDA": -0.214, "one-shot HSE06": -0.282, "methods_agree_on_the_sign": "yes"}}, "about_the_edges": "Against the vacuum beside each face. The film's own edges are its last filled and first empty levels, wherever in the film they lie.", "the_undoped_film's_own_edges_eV": {"r²SCAN+rVV10": {"top": {"ionisation_energy": 7.62, "electron_affinity": 5.25}, "bottom": {"ionisation_energy": 7.62, "electron_affinity": 5.26}, "gap": 2.36}, "one-shot HSE06": {"top": {"ionisation_energy": 8.31, "electron_affinity": 4.34}, "bottom": {"ionisation_energy": 8.31, "electron_affinity": 4.35}, "gap": 3.97}}, "about_the_sites": "Coordinations are Hoppe's effective ones, with their weighted bond lengths, and charges are Bader's. A vacancy's place is the undoped film's O site that is left over when the others are paired with the doped film's anions. Those often move so that two or more sites share the vacancy, and another of them, a few Å away, could then as well have been given.", "with_the_dopants": {"in the top layer": {"search": "PET-MAD relaxed 801 starts, of which 0 left the phase, and r²SCAN+rVV10 relaxed 3. Of PET-MAD's starts, 5 came from the forms that like dopants or hosts take. The others ended +0.01 and +0.16 eV from this one.", "r²SCAN+rVV10_change_in_the_bonds_far_from_them_A": 0.03, "that_change_in_each_layer_from_the_top_A": [1.12, 0.28, 0.1, 0.05, 0.03, 0.01], "solution_energy_eV_per_Gd": {"r²SCAN+rVV10": 0.33, "r²SCAN": 0.338, "PBEsol": 0.293, "LDA": 0.234, "one-shot HSE06": 0.284, "methods_agree_on_the_sign": "yes"}, "change_from_the_undoped_film_in_the_top's_vacuum_over_the_bottom's_eV": {"r²SCAN+rVV10": -0.48, "r²SCAN": -0.49, "PBEsol": -0.47, "LDA": -0.47}, "the_film's_own_edges_eV": {"r²SCAN+rVV10": {"top": {"ionisation_energy": 7.1, "electron_affinity": 4.84}, "bottom": {"ionisation_energy": 7.59, "electron_affinity": 5.32}, "gap": 2.26}, "one-shot HSE06": {"top": {"ionisation_energy": 7.79, "electron_affinity": 3.92}, "bottom": {"ionisation_energy": 8.27, "electron_affinity": 4.4}, "gap": 3.87}}, "r²SCAN+rVV10_sites": [{"what": "Gd", "depth_under_the_top_layer_A": 0.05, "coordination": 6.6, "bond_A": 2.331, "bader_charge_e": 2.12}, {"what": "Gd", "depth_under_the_top_layer_A": -0.21, "distances_to_those_before_A": [3.18], "coordination": 5.8, "bond_A": 2.277, "bader_charge_e": 2.11}, {"what": "O vacancy", "depth_under_the_top_layer_A": 0.14, "distances_to_those_before_A": [1.47, 3.4]}]}, "in the second layer": {"search": "PET-MAD relaxed 996 starts, of which 0 left the phase, and r²SCAN+rVV10 relaxed 1. Of PET-MAD's starts, 6 came from the forms that like dopants or hosts take.", "r²SCAN+rVV10_change_in_the_bonds_far_from_them_A": 0.04, "that_change_in_each_layer_from_the_top_A": [0.18, 1.08, 0.24, 0.08, 0.02, 0.01], "solution_energy_eV_per_Gd": {"r²SCAN+rVV10": 0.586, "r²SCAN": 0.482, "PBEsol": 0.367, "LDA": 0.491, "one-shot HSE06": 0.364, "methods_agree_on_the_sign": "yes"}, "change_from_the_undoped_film_in_the_top's_vacuum_over_the_bottom's_eV": {"r²SCAN+rVV10": 0.28, "r²SCAN": 0.28, "PBEsol": 0.3, "LDA": 0.3}, "the_film's_own_edges_eV": {"r²SCAN+rVV10": {"top": {"ionisation_energy": 7.96, "electron_affinity": 5.55}, "bottom": {"ionisation_energy": 7.69, "electron_affinity": 5.28}, "gap": 2.41}, "one-shot HSE06": {"top": {"ionisation_energy": 8.66, "electron_affinity": 4.63}, "bottom": {"ionisation_energy": 8.38, "electron_affinity": 4.36}, "gap": 4.02}}, "r²SCAN+rVV10_sites": [{"what": "Gd", "depth_under_the_top_layer_A": 2.45, "coordination": 6.9, "bond_A": 2.335, "bader_charge_e": 2.1}, {"what": "Gd", "depth_under_the_top_layer_A": 4.8, "distances_to_those_before_A": [4.07], "coordination": 6.7, "bond_A": 2.321, "bader_charge_e": 2.14}, {"what": "O vacancy", "depth_under_the_top_layer_A": 3.86, "distances_to_those_before_A": [3.24, 1.02]}]}, "in the middle": {"search": "PET-MAD relaxed 892 starts, of which 0 left the phase, and r²SCAN+rVV10 relaxed 2. Of PET-MAD's starts, 7 came from the forms that like dopants or hosts take. The others ended +0.14 eV from this one.", "r²SCAN+rVV10_change_in_the_bonds_far_from_them_A": 0.02, "that_change_in_each_layer_from_the_top_A": [0.01, 0.03, 0.17, 1.07, 0.17, 0.03], "solution_energy_eV_per_Gd": {"r²SCAN+rVV10": 0.822, "r²SCAN": 0.733, "PBEsol": 0.601, "LDA": 0.705, "one-shot HSE06": 0.647, "methods_agree_on_the_sign": "yes"}, "change_from_the_undoped_film_in_the_top's_vacuum_over_the_bottom's_eV": {"r²SCAN+rVV10": 0.73, "r²SCAN": 0.74, "PBEsol": 0.75, "LDA": 0.75}, "the_film's_own_edges_eV": {"r²SCAN+rVV10": {"top": {"ionisation_energy": 7.8, "electron_affinity": 5.91}, "bottom": {"ionisation_energy": 7.07, "electron_affinity": 5.18}, "gap": 1.89}, "one-shot HSE06": {"top": {"ionisation_energy": 8.5, "electron_affinity": 5.0}, "bottom": {"ionisation_energy": 7.77, "electron_affinity": 4.26}, "gap": 3.5}}, "r²SCAN+rVV10_sites": [{"what": "Gd", "depth_under_the_top_layer_A": 11.25, "coordination": 6.6, "bond_A": 2.322, "bader_charge_e": 2.13}, {"what": "Gd", "depth_under_the_top_layer_A": 9.09, "distances_to_those_before_A": [3.99], "coordination": 7.1, "bond_A": 2.337, "bader_charge_e": 2.1}, {"what": "O vacancy", "depth_under_the_top_layer_A": 10.12, "distances_to_those_before_A": [1.38, 2.93]}]}}, "r²SCAN+rVV10_structure_with_the_dopants_in_the_top_layer": {"cell_A": [[5.901, 0.0, 0.0], [0.0, 6.483, 0.0], [0.0, 0.0, 33.1]], "fractional_positions": {"O": "0.3138 0.9734 0.7880; 0.7651 0.9211 0.7867; 0.7782 0.4877 0.7677; 0.2956 0.4224 0.7672; 0.1119 0.7410 0.7322; 0.9605 0.1676 0.7314; 0.5162 0.9830 0.7081; 0.5198 0.4985 0.6864; 0.0128 0.4756 0.6813; 0.7718 0.7963 0.6479; 0.2609 0.1814 0.6475; 0.2568 0.7956 0.6469; 0.7630 0.1810 0.6467; 0.5134 0.4883 0.6069; 0.0175 0.4898 0.6051; 0.0146 0.9896 0.5847; 0.5143 0.9869 0.5842; 0.7649 0.2914 0.5464; 0.7648 0.6853 0.5463; 0.2652 0.2911 0.5462; 0.2651 0.6857 0.5461; 0.0144 0.9882 0.5082; 0.5151 0.9887 0.5079; 0.5151 0.4882 0.4867; 0.0150 0.4883 0.4863; 0.2654 0.1822 0.4478; 0.2657 0.7945 0.4478; 0.7643 0.1823 0.4478; 0.7642 0.7945 0.4478; 0.5149 0.4883 0.4095; 0.0149 0.4883 0.4094; 0.5148 0.9888 0.3880; 0.0149 0.9887 0.3879; 0.7648 0.6874 0.3491; 0.2649 0.6874 0.3491; 0.7649 0.2900 0.3490; 0.2649 0.2900 0.3490; 0.0148 0.9887 0.3110; 0.5149 0.9887 0.3110; 0.5148 0.4895 0.2890; 0.0148 0.4895 0.2890; 0.7650 0.1778 0.2468; 0.2647 0.1778 0.2468; 0.2647 0.8016 0.2467; 0.7650 0.8016 0.2467; 0.0149 0.4896 0.2121; 0.5148 0.4896 0.2120", "Ti": "0.0406 0.9536 0.7641; 0.0346 0.4528 0.7389; 0.5133 0.9876 0.6545; 0.7420 0.4894 0.6486; 0.2502 0.4913 0.6415; 0.0131 0.9924 0.6395; 0.7547 0.9878 0.5475; 0.2738 0.9877 0.5472; 0.0148 0.4883 0.5448; 0.5157 0.4876 0.5445; 0.0146 0.9885 0.4522; 0.5146 0.9882 0.4494; 0.7649 0.4883 0.4458; 0.2638 0.4882 0.4458; 0.7662 0.9876 0.3530; 0.2635 0.9876 0.3530; 0.5149 0.4879 0.3443; 0.0149 0.4879 0.3443; 0.5149 0.9897 0.2569; 0.0149 0.9897 0.2568; 0.2649 0.4899 0.2441; 0.7648 0.4899 0.2441", "Gd": "0.5784 0.1938 0.7604; 0.4972 0.7109 0.7522"}}, "notes_on_the_results": {"doubts": ["With the host's own atoms put back, the film with the dopants in the top layer relaxes in PET-MAD to 1.91 eV over the undoped film, so its values probably include a lasting rearrangement of the host.", "PET-MAD hasn't shown that the film with the dopants in the second layer returns to its phase with the host's own atoms put back, so its values may include a lasting rearrangement of the host.", "PET-MAD hasn't shown that the film with the dopants in the middle returns to its phase with the host's own atoms put back, so its values may include a lasting rearrangement of the host."]}, "run_times": ["a crystal's r²SCAN+rVV10 relaxation in VASP, with steps from PET-MAD, 2 runs (6 atoms): 218 to 370 s each on 8 vCPUs (AMD EPYC, Intel Xeon).", "a search of the faces with the learned potential PET-MAD, 4 runs (36 to 72 atoms): 146 to 462 s each on 16 vCPUs (AMD EPYC).", "a film's r²SCAN+rVV10 relaxation in VASP, with steps from PET-MAD, 14 runs (36 to 72 atoms): 1,017 to 3,031 s each on 16 vCPUs (AMD EPYC, Intel Xeon).", "a crystal's r²SCAN+rVV10 relaxation in VASP, with steps from PET-MAD, 2 runs (12 to 24 atoms): 394 to 976 s each on 16 vCPUs (AMD EPYC, Intel Xeon).", "a search of the dopants' sites with the learned potential PET-MAD, 12 runs (71 atoms): 316 to 745 s each on 32 vCPUs (AMD EPYC, Intel Xeon).", "a search of the dopants' sites with the learned potential PET-MAD, 5 runs (71 atoms): 27 to 105 s each on 8 vCPUs (AMD EPYC, Intel Xeon).", "a film's single points in VASP, in r²SCAN+rVV10, r²SCAN, PBEsol and the LDA, with Bader's charges by critic2, 4 runs (71 to 72 atoms): 2,053 to 3,639 s each on 16 vCPUs (AMD EPYC, Intel Xeon).", "a film's one-shot HSE06 single point in VASP, after one in r²SCAN+rVV10, 4 runs (71 to 72 atoms): 2,108 to 2,309 s each on 16 vCPUs (AMD EPYC).", "a crystal's single points in VASP, in r²SCAN+rVV10, r²SCAN, PBEsol and the LDA, with Bader's charges by critic2, 2 runs (6 to 12 atoms): 165 to 170 s each on 8 vCPUs (AMD EPYC).", "a crystal's one-shot HSE06 single point in VASP, after one in r²SCAN+rVV10, 2 runs (6 to 12 atoms): 175 to 351 s each on 8 vCPUs (AMD EPYC).", "a crystal's r²SCAN+rVV10 relaxation in VASP, with steps from PET-MAD (40 atoms): 1,020 s on 32 vCPUs (Intel Xeon).", "a crystal's single points in VASP, in r²SCAN+rVV10, r²SCAN, PBEsol and the LDA, with Bader's charges by critic2 (40 atoms): 700 s on 32 vCPUs (AMD EPYC).", "a crystal's one-shot HSE06 single point in VASP, after one in r²SCAN+rVV10 (40 atoms): 790 s on 16 vCPUs (AMD EPYC)."]}